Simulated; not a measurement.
{"formula": "NaCd2ZnF8", "space_group": "Cmmm", "property": "Bader charges", "method": {"name": "r²SCAN, with Bader's analysis of the density", "program": "our DFT code", "known_error": "In our tests on over 100 crystals, our DFT code's and VASP's mean charges of an element differed by 0.01 e in the median, and by about 0.3 e at most, in perchlorates, where our DFT code's match a calculation with all the electrons."}, "notes": ["Sites are numbered by element in the order of the structure's list, and are given only where an element's atoms differ by 0.05 e or more.", "A Bader charge is not an oxidation state: in a salt it's usually smaller, and in an alloy it also counts how the atoms share the space.", "Our own script averages the atoms' charges, and gives any maximum of the density on a bond between two like atoms of a non-metal or metalloid to those atoms.", "The remaining notes are on the crystal's structure and ground state.", "By the formula's charges, its anions' p bands have holes, which r²SCAN tends to spread too far. A real crystal would probably trap those, on single anions or between two, and so have a wider gap.", "r²SCAN can choose the wrong magnetic order, or give one to a crystal that really has none."], "structure": {"cell": {"a": 6.96, "b": 7.072, "c": 6.774}, "sites": [["Na", "2a", 0, 0, 0], ["Cd", "4l", 0, 0.5, 0.2533], ["Zn", "2d", 0, 0, 0.5], ["F", "4i", 0, 0.3082, 0], ["F", "4j", 0, 0.2925, 0.5], ["F", "8o", 0.1846, 0, 0.2916]], "relaxed_in": "r²SCAN", "starting_structure": "a calculated one from the Alexandria database"}, "values": {"mean_charges_e": {"Na": 0.91, "Cd": 1.55, "Zn": 1.7, "F": -0.71}, "charges_of_unlike_sites_e": {"F1": -0.76, "F2": -0.75, "F3": -0.68}, "mean_basin_volumes_Å3": {"Na": 8.4, "Cd": 14.3, "Zn": 7.7, "F": 15.3}}, "ground_state": {"method": "r²SCAN", "program": "our DFT code", "energy_above_hull_meV_per_atom": 46, "magnetic_order": "antiferromagnetic"}, "run_times": {"this_property": ["Our DFT code, r²SCAN single point with Bader charges (24 atoms, 288 k-points, spin-polarised): 97 s on 16 vCPUs (Intel Xeon)."]}}